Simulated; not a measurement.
{"formula": "C13H18N2O5", "space_group": "P2_1", "property": "refractive index and optical absorption", "method": {"name": "r²SCAN+rVV10 by independent particles, moved to HSE06's gap, without excitons, local fields, phonons or spin–orbit coupling", "program": "dft", "known_error": "In our tests on three crystals of molecules or rare-gas atoms the refractive index was 6 to 9% too high, partly because their relaxed cells are denser than the measured ones."}, "notes": ["Local fields, which are strong in a molecule or a molecular ion, would lower the index most along its bonds, and can halve the birefringence, though they hardly changed a carbonate's.", "The onsets rest on HSE06's gap, which is too narrow in such crystals, and leave out excitons, which lower a real edge and so take back much of that error, or reverse it. In our two tests, that gap lay 0.3 and 0.4 eV above the measured edge of absorption.", "The remaining notes are on the crystal's structure and ground state.", "In a crystal of molecules, the gap in r²SCAN+rVV10 was typically 35 to 45% narrower than by G₀W₀ in our tests."], "values": {"refractive_index_at_long_wavelengths": 1.66, "electronic_permittivity": 2.76, "refractive_index_at_589_nm": 1.69, "refractive_index_at_589_nm_by_polarisation": {"at 48° from a": 1.58, "along b": 1.71, "at 32° from c": 1.77}, "birefringence_at_long_wavelengths": 0.165, "birefringence_at_589_nm": 0.186, "abbe_number": 35, "onset_of_direct_absorption_at_1_per_μm_eV": 4.71, "onset_above_band_gap_eV": 0.02, "onset_of_direct_absorption_at_10_per_μm_eV": 4.75, "direct_absorption_at_589_nm_per_μm": 0, "efficiency_of_an_ideal_solar_cell_0.5_μm_thick_by_direct_absorption_percent": 0.0}, "structure": {"cell": {"a": 6.783, "b": 10.332, "c": 9.457, "beta": 105.36}, "sites": [["C", "2a", -0.0128, 0, 0.4674], ["C", "2a", 0.0794, 0.4894, 0.1621], ["C", "2a", 0.1155, 0.8804, 0.508], ["C", "2a", 0.1612, 0.5792, 0.9405], ["C", "2a", 0.2722, 0.3604, 0.0368], ["C", "2a", 0.3076, 0.7446, 0.3974], ["C", "2a", 0.341, 0.9114, 0.574], ["C", "2a", 0.3568, 0.2317, 0.8438], ["C", "2a", 0.3492, 0.8956, 0.1941], ["C", "2a", 0.3917, 0.3442, 0.9269], ["C", "2a", 0.3998, 0.7825, 0.2754], ["C", "2a", 0.4447, 0.7857, 0.5473], ["C", "2a", 0.4562, 0.9274, 0.0925], ["H", "2a", 0.0048, 0.616, 0.913], ["H", "2a", 0.0204, 0.0641, 0.5639], ["H", "2a", 0.0358, 0.0514, 0.3803], ["H", "2a", 0.0711, 0.9431, 0.8652], ["H", "2a", 0.0616, 0.5926, 0.1787], ["H", "2a", 0.0587, 0.8219, 0.5861], ["H", "2a", 0.172, 0.4461, 0.2631], ["H", "2a", 0.1963, 0.545, 0.8412], ["H", "2a", 0.2632, 0.6596, 0.9862], ["H", "2a", 0.2427, 0.1629, 0.8578], ["H", "2a", 0.2297, 0.9575, 0.2123], ["H", "2a", 0.3018, 0.5445, 0.6094], ["H", "2a", 0.2913, 0.6391, 0.3965], ["H", "2a", 0.3862, 0.9884, 0.5081], ["H", "2a", 0.397, 0.3007, 0.456], ["H", "2a", 0.4212, 1.0159, 0.0294], ["H", "2a", 0.4226, 0.0397, 0.7255], ["H", "2a", 0.4669, 0.2156, 0.2545], ["O", "2a", 0.1127, 0.805, 0.3799], ["O", "2a", 0.222, 0.4659, 0.5782], ["O", "2a", 0.2568, 0.2667, 0.1163], ["O", "2a", 0.3878, 0.9463, 0.7221], ["O", "2a", 0.4337, 0.6908, 0.6535], ["N", "2a", 0.1811, 0.4738, 0.0458], ["N", "2a", 0.4572, 0.2012, 0.7458]], "relaxed_in": "r²SCAN+rVV10", "starting_structure": "a measured one from the Crystallography Open Database"}, "ground_state": {"method": "r²SCAN+rVV10", "program": "dft", "energy_above_hull_meV_per_atom": 205, "magnetic_order": "none"}, "notes_on_the_results": {"notes": ["Every transition is moved up by 1.12 eV, which makes the least direct gap 4.71 eV, as in HSE06. That is also its band gap, to within 0.02 eV.", "The transition across r²SCAN+rVV10's least direct gap, at Γ, is weak: its Kane energy 2|p|²/m is 0.17 eV, as a mean over polarisations. The first transition at that point whose mean Kane energy is 1 eV or more lies 1.89 eV higher. But absorption is strong just above that gap, so the transition across the least direct gap doesn't describe the edge.", "Some polarisation reaches 1 per μm at 4.71 eV, and at 4.98 eV all of them do, a spread of 0.27 eV. The first polarisation lies at 33° from c and the last at 47° from c, 80° apart.", "Up to 12 eV, the mean ε₂, smoothed by 0.1 eV, has 7 peaks, of which the lowest in energy and the most prominent are 2.1 at 5.3 eV, 1.4 at 6.1 eV, 2.1 at 6.6 eV and 3.2 at 7.1 eV.", "The remaining notes are on the crystal's structure and ground state.", "Its volume ends 5% smaller than in the measured structure from which it began. The calculation leaves out thermal and zero-point expansion."]}, "run_times": {"this_property": ["HSE06 single point with band energies (76 atoms, 12 k-points, bands at 7 k-points): 94 s on 16 vCPUs (Intel Xeon).", "r²SCAN+rVV10 single point with independent-particle optics (76 atoms, 36 k-points, 277 bands, k·p interpolation between the k-points): 1.9 min on 16 vCPUs (Intel Xeon).", "r²SCAN+rVV10 single point with independent-particle optics (76 atoms, 36 k-points, 1 k-point for the optics, 109 empty bands): 68 s on 16 vCPUs (Intel Xeon).", "Together these used 74 vCPU-minutes."]}}